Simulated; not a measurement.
{"fragment": "Mo(cyclo[CCHCHCHCH])", "formula": "MoC5H4", "face": "Mo₃Si(110)", "about": "Part of a network of reactions for the thermal atomic layer deposition of Mo3Si on itself. The slab was cut from the crystal at rev-vdW-DF2's lattice (a = 4.891 Å), and is 6.7 Å thick, with its lowest 44% of atoms held and Si outermost. In rev-vdW-DF2 it had the lowest surface energy of 15 endings of 5 low-index faces that aren't polar, each in its smallest cell, at chemical potentials midway between those of the film's equilibria with its two neighbouring solids. In rev-vdW-DF2's tests of this slab with Cl, CO and an adatom, a finer k-mesh than the energies' moved an energy of adsorption by up to 0.008 eV (0.5%), a wider cell (where the site was the same) by 0.005 eV (0.3%), and more held layers by 0.05 eV (3.1%), where the percentages are of those energies' mean size.", "method": "Plane-wave PAW DFT. rev-vdW-DF2 made the structures and vibrations, from starts that learned potentials proposed, and r²SCAN+rVV10, optB88-vdW and RPBE are single points on those structures. optB88-vdW is close kin to rev-vdW-DF2, so their agreement shows little, and RPBE has no dispersion, so it binds large fragments too weakly. A star marks what is adsorbed. Each fragment is alone in its cell on a clean face, where a film that grows is crowded and rough. Energies are electronic, with no zero-point energy unless they say so. The slab is Mo48Si24, with its lowest 32 atoms held, in a cell of 1.35 nm² by 22.5 Å, with a dipole correction. Its k-mesh is 2×2 shifted for structures and 3×3 shifted for energies, which are extrapolated from a Gaussian smearing of 0.2 eV. Each energy had a search for lower electronic states. rev-vdW-DF2's also tested for a magnet, and the other methods have spin only where it found one. Free molecules and solids were relaxed in rev-vdW-DF2 too, in cells and meshes of their own, and each method has one cutoff for them and the slab. Atoms count as bonded within 1.22 times the sum of their covalent radii plus 0.1 Å, and hollows of different stacking aren't told apart. Wavenumbers are with the slab held still, so by the reduced mass the stretch of a bond to one of its atoms is too low, by up to about half where that atom is much the lighter.", "search": "The learned potential PET-MAD relaxed 112 starts, which were made by docking it at random sites. It then tried 96 changes to the lowest. Another learned potential relaxed 144 more starts. DFT relaxed 2 of the proposed structures.", "known_errors": ["Against 9 binding energies of H, O and small molecules on Ru, Rh and Ir, derived from measurements, the mean absolute error was 0.33 eV (29% of the mean size) in rev-vdW-DF2, 0.49 (43%) in r²SCAN+rVV10, 0.33 (29%) in optB88-vdW and 0.29 (25%) in RPBE. In rev-vdW-DF2, all of them were too strong. RPBE's error is mostly that of NH₃ and two alkanes, which it binds too weakly or not at all. In rev-vdW-DF2, 7 differences between them of over 0.2 eV (0.61 on average) were 25% off, and 100% had the right sign. So rev-vdW-DF2 missed our pass mark (0.2 eV and 25%, with differences under 50% off and 85% right in sign). Trends between faces are barely tested. No measured case had a halogen, a precursor or a large ligand, or was on Mo or a compound.", "In all 26 whole reactions that were checked against tabulated enthalpies (of metal halides, carbonyls and RuO₄), all four methods put the way from the gaseous precursor to the film too far uphill, by a mean 1.6 to 1.9 eV a molecule (47% to 57% of the mean size). Their spread doesn't show this error, and how it's shared among the steps is unknown.", "A random 75 early fragments were searched again, about three times as hard and from another seed. In rev-vdW-DF2 that found a state over 0.1 eV lower (3% of a mean formation energy) in 6 of them, by at most 0.8 eV. The larger ones among them had had about 50 to 65 starts on PET-MAD, where later ones have 112."], "first_starts_that_became_something_else_on_PET-MAD": {"MoH(cyclo[CCCHCHCH])*": 1}, "formation_energy_eV": {"reaction": "Mo(solid) + 5 CH4(g) → Mo(cyclo[CCHCHCHCH])* + 8 H2(g)", "rev-vdW-DF2": 4.87, "r²SCAN+rVV10": 5.55, "optB88-vdW": 4.9, "RPBE": 6.22, "range": "1.35 eV, 25% of their mean size (0.68 eV without RPBE)", "signs": "agree"}, "in_rev-vdW-DF2": {"bonded": "Mo to 3 Mo and 3 Si; C to 1 Si", "bonds_to_the_slab_Å": {"Mo1–Si(s)": [2.5, 2.6, 3.15], "Mo1–Mo(s)": [2.58, 2.76, 2.97], "C2–Si(s)": [1.91]}, "own_bonds_Å": {"Mo1–C2": 2.3, "Mo1–C3": 2.3, "C2–C3": 1.45, "Mo1–C5": 2.36, "C3–C5": 1.43, "Mo1–C7": 2.38, "C5–C7": 1.42, "Mo1–C9": 2.34, "C2–C9": 1.44, "C7–C9": 1.43}, "bader_charge_e": -0.44, "bader_charges_e": {"Mo1": 0.57, "C2": -0.75, "C3": -0.15, "C5": -0.13, "C7": -0.12, "C9": -0.12}, "work_function_eV": {"clean": 4.7, "with_it": 4.28}, "d_band_centre_of_the_bonded_atoms_when_clean_eV": -0.36, "largest_move_of_a_slab_atom_Å": 0.2, "poses_and_their_eV_above_it_on_the_structures_mesh": [["Mo to 3 Mo and 3 Si; C to 1 Si", 0.0], ["Mo to 3 Mo and 3 Si; C to 1 Si", 0.48]], "structure_Å": "Mo1 0.00 0.00 0.94; C2 -2.06 0.48 1.84; C3 -1.61 -0.79 2.38; H4 -2.11 -1.74 2.22; C5 -0.45 -0.58 3.18; H6 0.10 -1.34 3.73; C7 -0.17 0.82 3.17; H8 0.66 1.31 3.67; C9 -1.15 1.47 2.36; H10 -1.20 2.53 2.15; Mo(s) -0.94 1.30 -1.56; Mo(s) 1.07 -0.12 -1.60; Mo(s) -1.38 -1.50 -0.65; Si(s) 1.09 2.07 0.07; Si(s) -3.00 0.58 0.18; Si(s) 1.03 -2.25 0.14"}, "run_times": ["a search for a fragment's poses with the learned potential PET-MAD (82 atoms): 866 s on 16 vCPUs (Intel Xeon).", "relaxations with a learned potential, and not DFT (82 atoms): 34 s on one shared H100.", "rev-vdW-DF2 relaxation of a slab, 3 runs (72 to 82 atoms): 31 to 183 s each on 16 vCPUs (AMD EPYC).", "rev-vdW-DF2 single point on a slab, with a search for lower electronic states, 3 runs (72 to 82 atoms): 19 to 259 s each on 16 vCPUs (AMD EPYC).", "r²SCAN+rVV10 single point on a slab, with a search for lower electronic states, 2 runs (72 to 82 atoms): 95 to 113 s each on 16 vCPUs (AMD EPYC).", "optB88-vdW single point on a slab, with a search for lower electronic states, 2 runs (72 to 82 atoms): 30 to 54 s each on 16 vCPUs (AMD EPYC).", "RPBE single point on a slab, with a search for lower electronic states, 2 runs (72 to 82 atoms): 38 to 39 s each on 16 vCPUs (AMD EPYC).", "rev-vdW-DF2 force constants of an adsorbate by finite differences in the DFT code, 2 runs (82 atoms): 396 to 479 s each on 16 vCPUs (AMD EPYC)."]}